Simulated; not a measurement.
{"formula": "C7H8AgN3O4", "space_group": "P-1", "property": "relaxed structure and formation energy", "method": {"name": "r²SCAN+rVV10", "program": "dft", "known_error": "On molecular and organic crystals with hydrogen in our tests, none with a Hubbard U, it put 14 formation energies 0.1 eV per atom below their measured enthalpies, and made volumes 5% too small, on average. Its competing phases and elements may have used any of our builds. Put on one zero, their energies agreed within 0.13 meV per atom in nine of ten, but about one magnetic run in fifty ended in another state."}, "notes": ["The hull is built from a list of measured and predicted phases of these elements, in the same method. Most of those were relaxed by a learned potential and then loosely by DFT, which in a few left the potential's cell as it was.", "In our tests the cohesive energies of 22 transition metals missed by 0.4 eV per atom on average, and a compound carries its elements' errors in proportion.", "The formation energy leaves out zero-point energy, which matters with so much hydrogen.", "The cohesive energy is relative to free atoms, and not to free molecules.", "An organic compound can lie far above the hull and still keep, since its bonds change only over high barriers.", "The groups are judged by their atoms' distances, and leave out bonds to metals.", "A label such as C1 counts that element's sites, in the structure's order.", "The formation energy is relative to fcc Ag, graphite, O₂ molecules, N₂ molecules and H₂ molecules.", "Our list of phases has no other structure of this formula, so none was compared.", "r²SCAN+rVV10 puts Cu's and Ag's filled d levels too high, so such a compound's gap is typically 0.6 to 1.1 eV too narrow, and can close."], "structure": {"cell": {"a": 7.805, "b": 7.908, "c": 8.685, "alpha": 106.73, "beta": 113.23, "gamma": 101.25}, "sites": [["Ag", "2i", 0.1801, 0.3503, 0.4396], ["C", "2i", 0.04, 0.4144, 0.7111], ["C", "2i", 0.1246, 0.6922, 0.9501], ["C", "2i", 0.1832, 0.3608, 0.8237], ["C", "2i", 0.2272, 0.1948, 0.7443], ["C", "2i", 0.268, 0.0629, 0.8343], ["C", "2i", 0.2594, 0.6436, 0.0743], ["C", "2i", 0.2893, 0.4756, 0.0112], ["O", "2i", 0.2753, 0.0183, 0.5226], ["O", "2i", 0.3536, 0.1066, 0.2734], ["O", "2i", 0.399, 0.6974, 0.7159], ["O", "2i", 0.4301, 0.6543, 0.4715], ["N", "2i", 0.0137, 0.5776, 0.772], ["N", "2i", 0.2343, 0.1755, 0.5944], ["N", "2i", 0.5103, 0.2523, 0.3625], ["H", "2i", 0.0613, 0.6798, 0.4313], ["H", "2i", 0.1488, 0.9246, 0.7467], ["H", "2i", 0.1033, 0.8256, 0.9939], ["H", "2i", 0.3056, 0.0423, 0.4281], ["H", "2i", 0.4055, 1.0395, 0.8474], ["H", "2i", 0.2762, 0.1123, 0.9683], ["H", "2i", 0.3418, 0.7371, 0.2182], ["H", "2i", 0.3975, 0.4365, 0.1053]], "relaxed_in": "r²SCAN+rVV10", "before_relaxation": {"source": "a measured one from the Crystallography Open Database", "space_group": "P-1", "cell": {"a": 8.076, "b": 8.084, "c": 8.808, "alpha": 105.34, "beta": 114.53, "gamma": 102.51}, "sites": [["Ag", "2i", 0.2007, 0.3685, 0.451], ["C", "2i", 0.0375, 0.4126, 0.7051], ["C", "2i", 0.1243, 0.6819, 0.9418], ["C", "2i", 0.1784, 0.362, 0.8181], ["C", "2i", 0.2148, 0.1958, 0.7406], ["C", "2i", 0.2347, 0.0619, 0.8275], ["C", "2i", 0.2602, 0.6374, 0.0661], ["C", "2i", 0.2874, 0.4747, 0.0042], ["O", "2i", 0.2626, 0.0244, 0.5277], ["O", "2i", 0.3429, 0.0951, 0.2698], ["O", "2i", 0.4137, 0.7166, 0.723], ["O", "2i", 0.4444, 0.6633, 0.4862], ["N", "2i", 0.0111, 0.571, 0.764], ["N", "2i", 0.2307, 0.1837, 0.5989], ["N", "2i", 0.4957, 0.2379, 0.3523], ["H", "2i", 0.0442, 0.6684, 0.4197], ["H", "2i", 0.1046, 0.9842, 0.797], ["H", "2i", 0.1103, 0.7961, 0.9842], ["H", "2i", 0.2892, 0.0308, 0.4463], ["H", "2i", 0.296, 0.984, 0.783], ["H", "2i", 0.3165, 0.1289, 0.9598], ["H", "2i", 0.3335, 0.717, 0.1917], ["H", "2i", 0.3787, 0.4402, 0.0869]]}}, "values": {"formation_energy_eV_per_atom": -0.137, "energy_above_hull_meV_per_atom": 460, "cohesive_energy_eV_per_atom": 4.55, "band_gap_eV": 2.92, "gap_is_direct": false, "least_direct_gap_eV": 2.99, "density_g_per_cm3": 2.3, "volume_Å3_per_atom": 9.6, "magnetic_order": "none", "covalent_groups_of_non_metals_per_formula_unit": {"C7H8N2O": 1, "NO3": 1}, "dimensions_of_bonding": 0, "is_polar": false, "nearest_neighbours_Å": {"O–H": 1.0, "C–H": 1.08, "O–N": 1.24, "C–N": 1.29, "C–C": 1.39, "Ag–N": 2.18}, "neighbours": {"Ag": "2 N at 2.18 Å (152° apart) and 4 O at 2.65 to 2.93 Å [1 more O at 3.06 Å]", "C1 and C2": "1 H at 1.08 to 1.09 Å, 1 N at 1.34 Å and 1 C at 1.39 to 1.40 Å (N–C–C 122 to 123°)", "C3": "3 C (2 at 1.40 and 1 at 1.47 Å)", "C4": "1 N at 1.29 Å and 2 C at 1.47 and 1.48 Å", "C5": "3 H (2 at 1.09 and 1 at 1.10 Å) and 1 C at 1.48 Å", "C6 and C7": "1 H at 1.08 to 1.09 Å and 2 C at 1.39 to 1.40 Å (C–C–C 119°)", "O1": "1 H at 1.00 Å and 1 N at 1.38 Å", "O2 and O3": "1 N at 1.24 to 1.27 Å and 1 Ag at 2.71 to 2.93 Å (N–O–Ag 85 to 94°)", "O4": "1 N at 1.25 Å and 2 Ag at 2.65 and 2.84 Å", "N1": "2 C at 1.34 Å (119° apart) and 1 Ag at 2.18 Å", "N2": "1 C at 1.29 Å, 1 O at 1.38 Å (C–N–O 114°) and 1 Ag at 2.18 Å", "N3": "3 O (1 at 1.24, 1 at 1.25 and 1 at 1.27 Å)", "H1, H2, H3, H5, H6, H7 and H8": "1 C at 1.08 to 1.10 Å", "H4": "1 O at 1.00 Å, facing 1 O at 1.71 Å (O–H···O 174°)"}, "shortest_distances_of_other_pairs_Å": {"Ag–C": 2.93}, "lowest_mixture_of_other_formulas": [{"formula": "NH4HCO3", "space_group": "Pccn", "share_of_atoms": 0.435, "formation_energy_eV_per_atom": -0.965, "structure_is_from": "the Materials Project"}, {"formula": "NH4CH2O2N", "space_group": "Ibam", "share_of_atoms": 0.239, "formation_energy_eV_per_atom": -0.731, "structure_is_from": "the Materials Project"}, {"formula": "C", "share_of_atoms": 0.239}, {"formula": "N2", "space_group": "P4_2/mnm", "share_of_atoms": 0.043, "formation_energy_eV_per_atom": -0.047, "structure_is_from": "the Materials Project"}, {"formula": "Ag", "share_of_atoms": 0.043}], "energy_above_that_mixture_meV_per_atom": 460}, "measured": ["Measured at 153 K: a = 8.076 Å, b = 8.084 Å, c = 8.808 Å, α = 105.34°, β = 114.53° and γ = 102.51° (Acta Crystallographica C, 2004; COD 2013860). The relaxed volume is 5.7% smaller. In the measured cell, the relaxed fractional coordinates put every atom but H within 0.25 Å of its measured place, and every H within 0.81 Å. A measured place of H is often rough, above all where it was found with X-rays, which hardly see H and put it too near the atom that it is bonded to.", "Measured: volume 9.93 Å³/atom (173 K, diffraction).", "Measured: volume 10.18 Å³/atom (153 K, diffraction)."], "notes_on_the_results": {"notes": ["DFT reaches this structure both by itself and after a learned potential has taken the relaxation's first steps. No distortion of lower symmetry was looked for, except any that an order of spins or orbitals brings, so the crystal may be unstable against one.", "Its volume ends 6% smaller than in the measured structure from which it began. The calculation leaves out thermal and zero-point expansion.", "Through its 4 O, Ag shares edges with 1 Ag and 2 N. Through its 1 O, N2 shares no corner. Through its 3 O, N3 shares edges with 2 Ag. That count leaves out C.", "The strongest bonds, judged by their lengths, form separate Ag₂C₁₄O₈N₆H₁₆ groups, and the shortest contact between those is O–H at 1.71 Å. Between atoms other than H it is O–O at 2.70 Å.", "No moments survive from a start with parallel spins.", "The band gap is indirect, from the zone-boundary point k = (0.5, −0.5, 0) to a point near k = (0.02, 0.59, −0.35). The least direct gap lies at a point near k = (−0.21, 0.42, 0.36). Here k is in the reciprocal axes of the conventional cell."]}, "run_times": {"relaxation_and_ground_state": ["The learned potential PET-MAD, first guess at the structure, which DFT may not use (46 atoms): 30 s on 4 vCPUs (AMD EPYC).", "r²SCAN+rVV10 single point, 2 runs (46 atoms, 3×3×3 k-mesh, spin-polarised): 14 s each on 16 vCPUs (AMD EPYC).", "r²SCAN+rVV10 relaxation, 4 runs (46 atoms): from 9 s (3×3×3 k-mesh, 2 steps) to 29 s (3×3×3 k-mesh, 19 steps) on 16 vCPUs (AMD EPYC), summing to 78 s.", "r²SCAN+rVV10 single point with band energies, 2 runs (46 atoms, 3×3×3 k-mesh): 14 s (bands at 68 k-points) and 18 s (bands at 126 k-points) on 16 vCPUs (AMD EPYC).", "Together these used 39 vCPU-minutes."]}}